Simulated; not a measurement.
{"step": "Al(N(CH3)2)3* + IrF6* → Al(N(CH3)2)3F* + IrF5*", "face": "IrAl(110)", "about": "Part of a network of reactions for the thermal atomic layer deposition of IrAl on itself. The slab was cut from the crystal at rev-vdW-DF2's lattice (a = 3.006 Å), and is 6.5 Å thick, with its lowest 50% of atoms held and Al and Ir outermost. In rev-vdW-DF2 it had the lowest surface energy, by only 1 to 3%, of 8 endings of 5 low-index faces that aren't polar, each in its smallest cell, at chemical potentials midway between those of the film's equilibria with its two neighbouring solids. In rev-vdW-DF2's tests of this slab with Cl, CO and an adatom, a finer k-mesh than the energies' moved an energy of adsorption by up to 0.04 eV (2.2%), a wider cell (where the site was the same) by 0.02 eV (1.0%), and more held layers by 0.08 eV (4.1%), where the percentages are of those energies' mean size.", "method": "Plane-wave PAW DFT in our DFT code. rev-vdW-DF2 made the structures and vibrations, from starts that learned potentials proposed, and r²SCAN+rVV10, optB88-vdW and RPBE are single points on those structures. optB88-vdW is close kin to rev-vdW-DF2, so their agreement shows little, and RPBE has no dispersion, so it binds large fragments too weakly. A star marks what is adsorbed. Each fragment is alone in its cell on a clean face, where a film that grows is crowded and rough. Energies are electronic, with no zero-point energy unless they say so. The slab is Al56Ir56, with its lowest 56 atoms held, in a cell of 1.79 nm² by 25 Å, with a dipole correction. Its k-mesh is 2×2 shifted for structures and 2×2 shifted for energies, which are extrapolated from a Gaussian smearing of 0.2 eV. Each energy had a search for lower electronic states. rev-vdW-DF2's also tested for a magnet, and the other methods have spin only where it found one. Wavenumbers are with the slab held still, so by the reduced mass the stretch of a bond to one of its atoms is too low, by up to about half where that atom is much the lighter. Reactants and products are each at their lowest found, and apart, from runs that aren't among those timed here. For a metal complex that any cycle doses, a whole silane, H2, O2, O3 and N2O, that is only among the forms in which it lands from the gas. Atoms count as bonded within 1.22 times the sum of their covalent radii plus 0.1 Å, and hollows of different stacking aren't told apart.", "search": "The learned potential PET-MAD began 36 scans and 80 guesses with the bonds half made, and refined the lowest. Another learned potential climbed from 32 copies of the lowest tops. DFT tried 1 of the lowest paths, and a lower one may exist. Moves between sites and conformers are taken to be faster than the step. One calculator jumped between all these structures, which is the likely cause of any warning on its trajectory's energy.", "known_errors": ["Against 15 barriers of small molecules on Ru, Rh, Ir and NiAl, derived from measurements (three are those of functionals that match molecular beams, one of them RPBE), the mean absolute error was 0.41 eV (46% of the mean size) in rev-vdW-DF2, 0.50 (55%) in r²SCAN+rVV10, 0.35 (39%) in optB88-vdW and 0.16 (18%) in RPBE. On average rev-vdW-DF2 put the 7 from the gas 0.56 eV (77%) too low, the 5 splittings on the surface 0.29 eV (31%) too low and the 3 recombinations 0.28 eV (22%) too high. In rev-vdW-DF2, 29 differences between them of over 0.2 eV (0.87 on average) were 58% off, and 86% had the right sign. So rev-vdW-DF2 missed our pass mark (0.2 eV and 25%, with differences under 50% off and 85% right in sign). RPBE met it. Trends between faces are barely tested. No measured case had a halogen, a precursor or a large ligand, or was on Mo or a silicide.", "In all 26 whole reactions that were checked against tabulated enthalpies (of metal halides, carbonyls and RuO₄), all four methods put the way from the gaseous precursor to the film too far uphill, by a mean 1.6 to 1.9 eV a molecule (47% to 57% of the mean size). Their spread doesn't show this error, and how it's shared among the steps is unknown.", "A random 162 steps were searched again on PET-MAD alone, about three times as hard and from another seed. In rev-vdW-DF2 its top was over 0.1 eV lower (about 14% of a typical barrier) in 24, and that much higher in 11. Only 10 of the lower ones were converged saddles that lead to the products, and those were at most 0.5 eV lower.", "As a test of the program alone, VASP made r²SCAN+rVV10 single points on the same structures for 1099 steps of smaller fragments without spin. Its barriers differed from our DFT code's by a mean 0.004 eV (0.6% of their mean size), and by at most 0.03."], "outcome": "On the lowest proposed path DFT couldn't converge this step's saddle, so the barrier is only an estimate, which may be too high or too low. The top is no stationary point: DFT relaxed it with its reacting coordinates held where PET-MAD's path was highest, and with springs on any other bond within the adsorbate that was about to part. ", "reaction_energy_eV": {"rev-vdW-DF2": -2.55, "r²SCAN+rVV10": -2.55, "optB88-vdW": -2.44, "RPBE": -2.24, "range": "0.31 eV, 13% of their mean size (0.11 eV without RPBE)", "signs": "agree"}, "in_rev-vdW-DF2": {"apart": {"Al(N(CH3)2)3*": "Al to 2 Al and 1 Ir; N to 1 Al (×2)", "IrF6*": "Ir to 1 Al and 1 Ir; F to 1 Al (×3); F to 1 Al and 1 Ir", "Al(N(CH3)2)3F*": "Al to 2 Al; N to 1 Al (×2); N to 1 Ir", "IrF5*": "Ir to 1 Ir; F to 1 Al (×4)"}, "at_the_top": {"bonds_to_the_slab_Å": {"Al1–Ir(s)": [2.49], "Al1–Al(s)": [2.93, 3.01], "N6–Al(s)": [2.05], "H12–Ir(s)": [1.93], "N24–Al(s)": [2.04], "Ir29–Ir(s)": [2.77], "F31–Al(s)": [1.77], "F33–Al(s)": [1.79], "F35–Al(s)": [1.82]}, "own_bonds_Å": {"Al1–N6": 2.0, "C2–N6": 1.48, "N6–C7": 1.49, "C11–H12": 1.22, "Al1–N15": 1.88, "C11–N15": 1.41, "N15–C16": 1.46, "Al1–N24": 2.06, "C20–N24": 1.49, "N24–C25": 1.49, "Ir29–F30": 2.0, "Ir29–F31": 2.24, "Ir29–F32": 1.9, "Ir29–F33": 2.23, "Ir29–F34": 1.9, "Ir29–F35": 2.1}, "bader_charge_e": -2.22, "bader_charges_e": {"Al1": 2.31, "C2": 0.28, "N6": -1.49, "C7": 0.26, "C11": 0.35, "N15": -1.32, "C16": 0.35, "C20": 0.29, "N24": -1.45, "C25": 0.28, "Ir29": 1.67, "F30": -0.63, "F31": -0.81, "F32": -0.51, "F33": -0.8, "F34": -0.51, "F35": -0.78}, "work_function_eV": {"clean": 5.18, "with_it": 5.1}, "d_band_centre_of_the_bonded_atoms_when_clean_eV": -1.7, "largest_move_of_a_slab_atom_Å": 0.55, "wavenumbers_cm-1": "30i 42 58 72 75 84 95 99 118 121 134 142 153 164 169 185 191 197 201 208 222 223 227 230 236 242 249 258 263 276 281 287 325 335 344 358 369 377 392 417 423 457 470 473 482 488 499 520 573 589 602 869 879 915 1001 1004 1012 1039 1068 1075 1079 1081 1088 1093 1134 1141 1182 1190 1198 1246 1309 1380 1384 1400 1409 1411 1417 1422 1424 1434 1436 1442 1446 1454 1460 1461 1465 1802 2881 2886 2903 2906 2908 2941 2947 2955 2960 2962 2970 2971 3004 3015 3036 3088 3115"}}, "notes": ["IrF6* is taken as it lands from the gas, with no full bond from its Ir to the slab. A form with one may be much lower, and may be the one in which it lands on another face.", "Whatever has over nine atoms other than H is in a wider cell than the rest. Each energy is taken against its own cell's clean slab.", "In rev-vdW-DF2, r²SCAN+rVV10, RPBE the top lies below the reactants or the products, so the barrier is only the rise to the higher of those."], "doubts": ["Some of these results are doubtful; see the notes after them."], "notes_on_the_results": {"doubts": ["IrF6* moves an atom of the slab by 1.48 Å, so it doesn't simply lie on the face as that was cut."]}, "run_times": ["a search for a fragment's poses with the learned potential PET-MAD (140 atoms): 1,999 s on 16 vCPUs (AMD EPYC).", "a search for a step's saddles with the learned potential PET-MAD (147 atoms): 3,534 s on 16 vCPUs (Intel Xeon).", "rev-vdW-DF2 search for a saddle and its ends in our DFT code, with the learned potential PET-MAD choosing the steps (147 atoms): 2,841 s on 16 vCPUs (AMD EPYC).", "rev-vdW-DF2 relaxation of a slab in our DFT code (112 atoms): 81 s on 16 vCPUs (AMD EPYC).", "rev-vdW-DF2 single point on a slab in our DFT code, with a search for lower electronic states, 3 runs (112 to 147 atoms): 57 to 543 s each on 16 vCPUs (AMD EPYC).", "r²SCAN+rVV10 single point on a slab in our DFT code, with a search for lower electronic states, 2 runs (112 to 147 atoms): 245 to 391 s each on 16 vCPUs (AMD EPYC).", "optB88-vdW single point on a slab in our DFT code, with a search for lower electronic states, 2 runs (112 to 147 atoms): 75 to 93 s each on 16 vCPUs (AMD EPYC).", "RPBE single point on a slab in our DFT code, with a search for lower electronic states, 2 runs (112 to 147 atoms): 50 to 160 s each on 16 vCPUs (AMD EPYC, Intel Xeon).", "searches for saddles and their ends with a learned potential, and not DFT (147 atoms): 28 s on one shared H100.", "rev-vdW-DF2 force constants of an adsorbate by finite differences in our DFT code, 6 runs (147 atoms): 698 to 1,186 s each on 16 vCPUs (AMD EPYC)."]}